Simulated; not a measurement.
{"formula": "B2CS", "space_group": "I-42d", "property": "point defect", "of": {"defect": "C vacancy"}, "method": {"name": "HSE06 supercell at one k-point, with the atoms held where r²SCAN left them after a search in PBEsol, and corrected for its size", "program": "VASP 6.6.1, with our DFT code for the band gap and the permittivities, and pydefect 0.10.1 for the correction", "known_error": "Seven anion vacancies' levels were 0.5 eV from measured ones on average."}, "notes": ["Charges from +4 to −2 were calculated, in a supercell of 96 atoms whose images lie 9.7 Å apart. There, at one mean-value k-point, away from Γ, VASP relaxed 18 defect structures with PBEsol, and then, with r²SCAN, the best at each charge that the defect held. A relaxation stops, often at its first step in the second functional, once it is predicted to gain under 4 meV more in the first or 8 meV in the second, and that gain is counted. One that runs out of steps may have up to 50 meV left. The size correction (after Kumagai and Oba) uses a static permittivity of 8.2 to 9.3 by axis.", "The remaining notes are on the crystal's structure and ground state.", "The gap in r²SCAN is typically 20 to 30% too narrow, by our tests."], "caution": "Some of these results are doubtful; see the notes after them.", "structure": {"cell": {"a": 4.149, "c": 8.201}, "sites": [["B", "8d", 0.1853, 0.25, 0.125], ["C", "4a", 0, 0, 0], ["S", "4b", 0, 0, 0.5]], "relaxed_in": "r²SCAN", "starting_structure": "a calculated one from the Alexandria database"}, "values": {"host_band_gap_eV": 2.22, "stable_charges": [2, 0, -1, -2], "further_charges_may_be_stable": true, "transition_levels": [{"charges": "+2/0", "above_valence_band_eV": 0.95, "below_conduction_band_eV": 1.27}, {"charges": "0/-1", "above_valence_band_eV": 1.87, "below_conduction_band_eV": 0.35}, {"charges": "-1/-2", "above_valence_band_eV": 2.15, "below_conduction_band_eV": 0.07}]}, "ground_state": {"method": "r²SCAN", "program": "our DFT code", "energy_above_hull_meV_per_atom": 75, "magnetic_order": "none"}, "notes_on_the_results": {"notes": ["VASP then ran HSE06 on five of the defect's structures and on the perfect cell, with the atoms held. Those are the states that were stable in r²SCAN or might become so, and the hybrid hasn't tested any other charge. The valence-band top is the perfect cell's highest level, moved by r²SCAN's step from its k-point to the true top, and the gap of 2.2 eV is HSE06's by our DFT code.", "As the Fermi level rises through the gap, the defect's charge goes from +2 to 0, then −1, then −2. (+2/0) lies 0.95 eV above the valence-band top and 1.27 eV below the conduction-band bottom. It takes more than one electron at once (negative U), and there the charge +1 lies 0.21 eV higher. (0/−1) lies 1.87 eV above the valence-band top and 0.35 eV below the conduction-band bottom. (−1/−2) lies 2.15 eV above the valence-band top and 0.07 eV below the conduction-band bottom.", "Counting from the valence-band top, the study from r²SCAN's energies, in the same gap, has (+2/0) at 1.03 eV; (0/−1) at 1.85 eV; (−1/−2) at 2.22 eV.", "At a charge of +2, its 4 nearest B (at first 1.65 Å away) move about 0.25 Å outwards. At a charge of 0, its 4 nearest B (at first 1.65 Å away) move by under 0.05 Å on average. At a charge of −1, with one unpaired electron and 56% of the atoms' spin on four B, its 4 nearest B (at first 1.65 Å away) move about 0.05 Å inwards. At a charge of −2, its 4 nearest B (at first 1.65 Å away) move about 0.05 Å inwards.", "That near the conduction-band bottom, and at so high a charge, (−1/−2) may not lie in the gap at all, given the error of the correction for the cell's size.", "The study in r²SCAN has these doubts, which the hybrid hasn't tested. With the Fermi level at the valence-band top, S on C's site and a distant vacancy of S together cost 0.9 eV less, so there this vacancy may turn into such a pair."]}, "run_times": {"this_property": ["Our DFT code, r²SCAN single point (8 atoms, 128 k-points): 4 s on 4 vCPUs (Intel Xeon).", "Our DFT code, HSE06 single point with band energies (8 atoms, 147 k-points, bands at 1 k-point): 2.6 min on 16 vCPUs (Intel Xeon).", "Our DFT code, r²SCAN single point with band energies (8 atoms, 245 k-points, bands at 4 k-points): 5 s on 4 vCPUs (Intel Xeon).", "Our DFT code, r²SCAN DFPT Γ-point phonons, permittivity and Born charges with their ground state (8 atoms, 200 k-points, 11×11×11 k-mesh for the density and further k-points of its own for the field's response): 18 s on 16 vCPUs (AMD EPYC).", "pydefect, finite-size charge corrections, 25 runs: 2 to 5 s each on 4 vCPUs (AMD EPYC), summing to 67 s.", "Its runs, timed or not, include those on the perfect crystal, and the semilocal search for the defect's structures."]}}